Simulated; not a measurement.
{"formula": "Mn3Pd2Te8", "space_group": "C2/m", "property": "band gap", "method": {"name": "HSE06, without phonons or spin–orbit coupling", "program": "dft", "known_error": "In our tests HSE06 left no gap in two magnets that are measured to have one of about 1 eV or more."}, "notes": ["The calculation keeps the crystal's symmetry, so it could miss a gap that needs orbitals or charges to order, or atoms to pair.", "The remaining notes are on the crystal's structure and ground state.", "r²SCAN+rVV10 can give a metal moments that are too large, or that the real one lacks, and can choose the wrong order."], "values": {"band_gap_eV": 0.0}, "structure": {"cell": {"a": 13.712, "b": 7.824, "c": 6.552, "beta": 109.07}, "sites": [["Mn", "2a", 0, 0, 0], ["Mn", "4h", 0, 0.2541, 0.5], ["Pd", "4i", 0.2526, 0, 0.4858], ["Te", "4i", 0.1225, 0, 0.7364], ["Te", "4i", 0.3817, 0, 0.2467], ["Te", "8j", 0.127, 0.249, 0.2556]], "relaxed_in": "r²SCAN+rVV10", "starting_structure": "a calculated one from the Alexandria database"}, "ground_state": {"method": "r²SCAN+rVV10", "program": "dft", "energy_above_hull_meV_per_atom": 95, "band_gap_eV": 0.0, "band_gap_with_spin_orbit_eV": 0.0, "magnetic_order": "antiferromagnetic"}, "run_times": {"this_property": ["HSE06 single point with band energies, 2 runs (26 atoms, 16 k-points, bands at 11 k-points, spin-polarised): 1.9 to 2.9 min each on 32 vCPUs (Intel Xeon).", "PBEsol+U single point, 2 runs (26 atoms, 4 k-points, spin-polarised): 16 to 19 s each on 4 vCPUs (Intel Xeon).", "PBEsol+U search for the lowest filling of the orbitals (26 atoms, 4 k-points, spin-polarised, light settings): 89 s on 4 vCPUs (Intel Xeon).", "Together these used 2.7 vCPU-hours."]}}